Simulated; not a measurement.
{"formula": "ZnSe", "space_group": "F-43m", "property": "the optical frequencies, with the atoms that move in each", "method": {"name": "lattice dynamics at Γ, starting from the crystal as relaxed in BLYP", "program": "our DFT code", "run_in": "BLYP", "as_run": ["Our DFT code calculated the vibrations at Γ by perturbation theory in BLYP, for the relaxed crystal."], "in_general": "The harmonic frequencies at the zone centre of the primitive cell are calculated in the ground state's own method and magnetic order, for a metal or an insulator. They leave out the longitudinal shift, anharmonicity and the rest of the zone, so they can't show that a crystal is stable. Against 15 or more crystals' measurements, r²SCAN's and HSE06's highest frequency was typically 2 or 3% off, more if soft. Our DFT code gives the force constants, or VASP the forces on displaced atoms, from which our own scripts take them. The scripts impose the crystal's symmetry and the acoustic sum rule, and find the modes."}, "notes": ["Our DFT code calculated the vibrations at Γ by perturbation theory in BLYP, for the relaxed crystal."], "values": {"lowest_optical_vibration_at_Γ_in_cm⁻¹": 179, "highest_vibration_at_Γ_without_the_longitudinal_shift_in_cm⁻¹": 179}, "structure": {"cell": {"a": 5.843}, "sites": [["Zn", "4a", 0, 0, 0], ["Se", "4c", 0.25, 0.25, 0.25]], "relaxed_in": "BLYP", "starting_structure": "a measured one from the Crystallography Open Database"}, "notes_on_the_results": {"notes": ["Optical vibrations at Γ in cm⁻¹: 179 (×3). Its kinetic energy is 55% Zn and 45% Se. In a polar crystal these are the transverse frequencies.", "Each element's frequency in cm⁻¹, if one of its atoms moved in every primitive cell, all in step, with the other atoms held, as a root mean square over sites and directions: Zn 132 and Se 120. The root mean square of all the frequencies at Γ, with the three acoustic ones as zero, is 126 cm⁻¹."]}, "run_times": {"this_calculation": ["Our DFT code, BLYP DFPT Γ-point phonons with their ground state (2 atoms, 432 k-points): 14 s on 4 vCPUs (Intel Xeon)."]}}